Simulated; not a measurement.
{"formula": "LaY2Au", "space_group": "Pnma", "property": "electric field gradients and quadrupole couplings", "method": {"name": "r²SCAN", "program": "dft", "known_error": "In our tests on 74 crystals, none a known magnet or with a U, 83 quadrupole couplings lay typically 10% from the measured ones, but small ones can be far off, and in four salts with nearly degenerate d orbitals Fe's Mössbauer splittings were mostly 1.6 to 3 times too large."}, "notes": ["The gradients are for atoms at rest. Vzz is the tensor's principal value of largest size. A coupling is the size of eQVzz/h, for the isotope's tabulated quadrupole moment Q (Stone, IAEA, INDC(NDS)-0833, 2021). The gradients are calculated with harder PAW data than usual, which can change the gradients at elements other than Au by about a tenth.", "Spin–orbit coupling is left out, which can move the gradients at and beside Au. In our tests it moved some heavy elements' by next to nothing, and Bi's in Bi₂Se₃ by over half.", "The gradients are those of the magnetic state, whose order, uneven filling of the orbitals or slight distortion can give a site a gradient or an asymmetry that the structure's symmetry forbids. Where it makes a site's atoms differ, the largest is given. An NQR line leaves out the hyperfine field of that order, which would split it."], "caution": "Some of these results are doubtful; see the notes after them.", "structure": {"cell": {"a": 7.195, "b": 10.212, "c": 6.71}, "sites": [["La", "4c", 0.0207, 0.25, 0.135], ["Y", "8d", 0.1805, 0.0599, 0.6757], ["Au", "4c", 0.3919, 0.25, 0.925]], "relaxed_in": "r²SCAN", "starting_structure": "a calculated one from the Alexandria database"}, "values": {"sites": {"La": {"Vzz_1e21_V_per_m2": -9.48, "asymmetry": 0.47, "isotope": "139La", "quadrupole_coupling_size_MHz": 47.2, "highest_NQR_line_MHz": 9.89}, "Y": {"Vzz_1e21_V_per_m2": 5.46, "asymmetry": 0.57}}}, "ground_state": {"method": "r²SCAN", "program": "dft", "energy_above_hull_meV_per_atom": 56, "magnetic_order": "ferromagnetic", "kind_of_order_is_decided_in_this_method": false}, "notes_on_the_results": {"notes": ["By Löwdin's projections, Au's d orbitals hold 9.51 electrons, and dxy + dx²−y² − (dxz + dyz)/2 − dz² is 0.00, with z along the axis of Vzz. These counts move charge from anions to cations, so they compare only between sites with like neighbours, and to about 0.03 electron. A positive imbalance makes Vzz more positive, but uneven p orbitals, which aren't counted, often outweigh it.", "At La and Y, a coarser mesh of k-points may change the gradient by up to a quarter, or by 0.04 × 10²¹ V/m² where it is small.", "The remaining notes are on the crystal's structure and ground state.", "The magnetic order is undecided, since the lowest states are too close to rank with confidence. DFT often gives a metal weak moments that the real one lacks, so this one's may not be real."]}, "run_times": {"this_property": ["r²SCAN single point with electric field gradients, 2 runs (16 atoms, spin-polarised, 800 eV cutoff): 2.0 min (200 k-points) and 4.2 min (392 k-points) on 16 vCPUs (AMD EPYC).", "r²SCAN single point (16 atoms, 200 k-points, spin-polarised): 59 s on 16 vCPUs (AMD EPYC).", "Together these used 1.9 vCPU-hours."]}}